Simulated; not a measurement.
{"formula": "FeCuSn4", "space_group": "I4/mcm", "property": "altermagnetism and spin splitting", "method": {"name": "r²SCAN", "program": "dft", "known_error": "Its classing of a given order agreed with a second analysis for all 137 antiferromagnets in our tests, so it is as sure as the calculated order and structure."}, "notes": ["In the calculated order, spins are opposed in all of the Fe–Fe pairs at 4.63 Å and in none at 5.65 Å. The real crystal's pattern can be another.", "The values leave out spin–orbit coupling.", "The remaining notes are on the crystal's structure and ground state.", "r²SCAN puts the magnetic metals Cr, Fe and Co too low in energy beside many of their compounds, so one that has been made can seem unstable, most of all where that element is among its competing phases. r²SCAN puts grey tin, the reference for Sn, about 0.1 eV per atom too far below white tin, the metal (against the real difference in Mehl et al., arXiv:2010.07168). So a metal's formation energy can be about 0.1 eV too high for each Sn atom, as our fit to measured intermetallics also finds, with a wide scatter. That changes its energy above the hull only where elemental Sn is a competing phase.", "r²SCAN can give a metal moments that are too large, or that the real one lacks, and can choose the wrong order."], "values": {"is_altermagnet": false, "largest_spin_moment_within_a_sphere_μB": 2.37}, "structure": {"cell": {"a": 6.546, "c": 11.291}, "sites": [["Fe", "4a", 0, 0, 0.25], ["Cu", "4c", 0, 0, 0], ["Sn", "16l", 0.162, 0.662, 0.1339]], "relaxed_in": "r²SCAN", "starting_structure": "a calculated one from the Alexandria database"}, "ground_state": {"method": "r²SCAN", "program": "dft", "energy_above_hull_meV_per_atom": 185, "magnetic_order": "antiferromagnetic"}, "notes_on_the_results": {"notes": ["It isn't an altermagnet, since a translation takes one spin's atoms to the other's, which makes the two spins' bands the same at every k-point. None of the orders that were searched is one."]}}